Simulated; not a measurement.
{"material": "amorphous SiO₂/largely crystalline HfO₂ with an oxide layer of 75% Ho and 25% U", "family": "dipole layers between amorphous silica and largely crystalline hafnia", "design": {"dopant": "U", "codopant": "Ho", "share": 75}, "added_cations_1e14_per_cm2": {"Ho": 5.44, "U": 1.81}, "method": "Learned potentials made this structure. NEP89 quenched the two films, and PET-MAD relaxed them, and then, with every mass set to 25 u, melted the middle of the stack at 5000 K, held it at 3200 K for 4.5 ps, cooled it to 1400 K in 9 ps and then to 100 K, and relaxed it. r²SCAN in our DFT code at 500 eV (PAW, Γ point, dipole correction) then relaxed it for up to 12 steps, towards 0.12 eV/Å. Atoms tagged 0 stayed where the potentials put them, and those tagged 2 moved as one body. The undoped stacks' and crystalline oxides' values were calculated beforehand in our DFT code, with the same PAW files. A threshold shift is the vacuum step of a blank, which is the same stack with a layer of HfO₂, less this stack's. The learned potential is poor for open 4f shells, so it melted Y in place of Ho, and only the DFT relaxation tells the two apart. There Ho is trivalent, with its 4f electrons held in the core, so their levels are left out of the gap.", "check_against_measurements": "This method missed its check: for six elements, differences between mean shifts were 0.32 V off, where 0.25 was allowed and predicting no change gives 0.44. That supports a large change's direction, and not its size. The other quantities are unchecked. No measured shift was compared for Ho. No measured shift was compared for U.", "limits": "There is no silicon channel, gate metal or fixed charge, and the layer was put at the interface by hand. The potentials have no explicit long-range electrostatics. PET-MAD's energies favour large dipoles more than r²SCAN's do, so it probably exaggerates differences between layers. The slab's free faces can set its gap. The melt's height is fixed by an assumed volume for each oxide, which the added thickness mostly repeats.", "note": "This is one small glass. Its step scatters from glass to glass by 0.6 to 1.2 V, depending on the layer, so only the mean of many is a prediction. A state's shares are as our DFT code divides it among the atoms, and another division would give other shares.", "caution": "Some of these results are doubtful; see the notes after them.", "zero_of_the_shifts": "The blank only adds HfO₂ to HfO₂, which should shift nothing, yet its vacuum step lies 0.26 ± 0.05 V from that of the stack with no layer, for an unknown cause. So the zero of these shifts is unsure by about that much, and those from the blank were mostly more negative than the measured ones. This layer's mean shift is negative from the blank and positive from the stack with no layer, so the calculation doesn't show which way it moves a threshold.", "threshold_shift_of_all_cells_V": {"mean": -0.225, "standard_error": 0.073, "cells": 126, "mean_from_the_stack_with_no_layer": 0.042}, "r2SCAN": {"vacuum_step_hafnia_less_silica_eV": -1.157, "slab_gap_eV": 1.742, "highest_filled_state_shares": {"Si": 0.0, "O": 0.95, "Hf": 0.04, "Ho": 0.0, "U": 0.0}, "lowest_empty_state_shares": {"Si": 0.0, "O": 0.08, "Hf": 0.0, "Ho": 0.0, "U": 0.92}, "threshold_shift_V": -0.864, "largest_force_left_eV_per_angstrom": 0.577, "dopants": {"Ho": {"effective_coordination_number": 5.46, "oxygen_bond_angstrom": 2.236, "share_of_its_oxygens_on_Si": 0.2, "share_of_its_oxygens_on_Hf": 0.77}, "U": {"effective_coordination_number": 3.89, "oxygen_bond_angstrom": 1.974, "share_of_its_oxygens_on_Si": 0.33, "share_of_its_oxygens_on_Hf": 0.33}}, "Si_O_Si_bridges": 40, "oxygens_on_one_Si": 16, "O_O_bonds": 0}, "structure_from_the_learned_potentials": {"cell_angstrom": [10.5, 10.5, 29.0], "elements": "Si O O Si O O Si O O O O O O O O O O O Si Si O Si O O O O Si Si O O Si O O Si Si O Si O Si Si O O O O Si Si O O O O O O O Si Si O O O Si Si Si O O Si O O O Si O O O Si O Hf Hf O Hf O O O Hf O O Hf O O O O O O Hf Hf Hf O O O O Hf O Hf Hf O O Hf Hf O O Hf O Hf Hf O Hf O Hf O Hf O O O O O Hf O O Hf O O O Hf O O O O O O O O O O O Hf O Hf Ho O O Ho U Ho O O O O O U Ho O O Ho O Ho O O O O O", "tags": "11011001011100100110111101100100010001010000011110010010001101101000101011122212211221222112121122221112122112222112111122112212112121122122111211111111111111111111111", "positions_angstrom": [[2.372, 0.107, 10.571], [3.643, 6.724, 9.499], [6.627, 9.704, 5.17], [9.538, 2.529, 12.072], [9.989, 5.913, 10.661], [6.718, 4.893, 7.364], [4.509, 2.993, 8.078], [5.875, 2.954, 8.95], [7.6, 8.615, 7.462], [9.177, 3.915, 12.849], [5.739, 0.694, 12.295], [6.373, 9.129, 9.877], [5.556, 5.339, 5.027], [1.045, 4.351, 5.688], [3.751, 10.033, 9.76], [8.348, 3.036, 8.028], [1.243, 9.675, 5.301], [7.682, 4.58, 9.954], [0.491, 6.502, 11.815], [0.204, 8.68, 6.078], [2.449, 0.578, 16.111], [6.917, 1.351, 13.186], [2.781, 0.034, 12.106], [1.095, 9.662, 10.147], [4.457, 6.346, 7.147], [8.105, 1.693, 12.106], [8.405, 0.628, 18.119], [7.862, 9.688, 6.247], [9.864, 2.401, 5.991], [1.016, 5.327, 12.813], [4.021, 10.445, 8.187], [7.293, 3.114, 5.579], [2.915, 6.08, 5.054], [0.566, 2.172, 9.347], [3.371, 5.82, 8.21], [4.822, 3.277, 6.498], [7.117, 3.914, 8.608], [4.248, 7.646, 11.908], [1.555, 5.878, 5.944], [8.366, 5.928, 10.502], [3.652, 4.265, 8.627], [3.831, 10.454, 5.067], [1.917, 5.953, 7.525], [3.85, 1.557, 8.277], [6.113, 4.17, 6.026], [2.562, 4.724, 13.064], [7.893, 7.04, 9.467], [1.766, 7.216, 11.168], [5.6, 8.806, 13.72], [1.891, 1.73, 5.92], [5.171, 9.845, 7.205], [1.914, 1.61, 10.094], [8.015, 0.734, 6.736], [0.844, 2.901, 6.424], [3.282, 6.647, 11.057], [9.223, 9.119, 5.569], [2.683, 10.059, 7.352], [0.941, 3.118, 8.038], [10.457, 9.813, 8.996], [7.669, 8.592, 9.095], [2.395, 0.167, 5.865], [3.302, 5.125, 11.622], [0.033, 1.451, 12.783], [8.362, 2.306, 6.557], [10.365, 0.886, 8.63], [4.749, 7.971, 5.148], [0.517, 7.113, 5.686], [4.431, 6.442, 5.533], [9.023, 9.373, 9.59], [0.293, 8.938, 7.685], [10.104, 2.781, 10.525], [5.069, 9.499, 5.606], [6.694, 5.825, 14.419], [0.779, 1.942, 19.76], [4.031, 7.542, 14.129], [3.668, 9.125, 22.153], [4.786, 7.377, 22.442], [6.151, 0.374, 23.915], [9.6, 5.49, 15.315], [3.667, 5.63, 22.154], [4.783, 0.376, 22.44], [0.041, 10.04, 14.522], [10.334, 0.194, 20.399], [7.449, 9.119, 23.543], [3.668, 2.128, 22.152], [10.326, 7.364, 20.239], [8.919, 5.623, 22.154], [6.195, 2.12, 21.956], [8.593, 0.37, 23.965], [6.397, 2.505, 14.176], [8.988, 7.602, 18.278], [2.201, 9.124, 23.547], [3.79, 7.443, 18.708], [3.344, 3.878, 23.966], [2.489, 8.565, 14.519], [4.914, 3.834, 20.272], [8.593, 3.868, 23.964], [4.783, 3.878, 22.44], [8.598, 7.372, 23.971], [7.446, 2.119, 23.541], [6.075, 2.172, 19.843], [7.518, 0.536, 19.514], [4.725, 3.976, 16.299], [2.198, 2.126, 23.542], [6.007, 2.42, 16.115], [0.902, 3.876, 23.916], [8.92, 9.119, 22.153], [1.165, 9.207, 19.755], [2.5, 7.818, 20.15], [10.037, 7.371, 22.445], [10.033, 3.871, 22.441], [0.949, 9.115, 21.963], [7.448, 5.62, 23.543], [0.19, 8.685, 18.026], [6.321, 9.26, 19.875], [3.35, 7.378, 23.973], [6.015, 5.676, 16.308], [1.705, 3.299, 18.664], [7.45, 3.629, 19.398], [5.09, 0.375, 20.373], [6.197, 9.118, 21.959], [6.156, 7.372, 23.916], [5.61, 9.322, 11.744], [5.101, 5.828, 18.235], [6.152, 3.874, 23.914], [2.198, 5.626, 23.546], [7.618, 1.683, 17.171], [0.945, 2.12, 21.958], [10.311, 3.848, 20.306], [3.806, 0.224, 17.567], [6.196, 5.621, 21.958], [2.178, 0.493, 19.208], [0.946, 5.62, 21.96], [9.789, 5.693, 18.328], [2.516, 3.18, 13.443], [3.344, 0.377, 23.965], [8.918, 2.119, 22.15], [4.938, 7.428, 15.933], [0.907, 7.371, 23.921], [0.902, 0.376, 23.915], [2.425, 5.86, 18.55], [0.786, 5.609, 19.73], [5.123, 7.495, 20.305], [10.034, 0.37, 22.441], [3.682, 4.018, 18.27], [7.688, 7.722, 19.756], [5.233, 9.164, 18.216], [6.576, 5.677, 19.835], [9.173, 9.553, 13.261], [1.986, 1.158, 13.764], [8.294, 9.618, 17.513], [7.289, 4.096, 16.535], [9.783, 1.55, 18.302], [7.627, 0.247, 14.233], [3.315, 5.683, 14.125], [8.637, 5.826, 13.805], [1.319, 9.19, 16.144], [7.768, 6.192, 12.013], [8.404, 8.151, 14.586], [6.603, 9.061, 15.757], [5.267, 0.448, 16.126], [8.924, 3.663, 17.824], [4.845, 2.013, 18.187], [7.744, 9.162, 12.085], [2.811, 8.893, 17.697], [7.474, 6.947, 17.095], [10.122, 7.529, 12.723]]}, "structure_after_r2SCAN": {"cell_angstrom": [10.5, 10.5, 29.0], "elements": "Si O O Si O O Si O O O O O O O O O O O Si Si O Si O O O O Si Si O O Si O O Si Si O Si O Si Si O O O O Si Si O O O O O O O Si Si O O O Si Si Si O O Si O O O Si O O O Si O Hf Hf O Hf O O O Hf O O Hf O O O O O O Hf Hf Hf O O O O Hf O Hf Hf O O Hf Hf O O Hf O Hf Hf O Hf O Hf O Hf O O O O O Hf O O Hf O O O Hf O O O O O O O O O O O Hf O Hf Ho O O Ho U Ho O O O O O U Ho O O Ho O Ho O O O O O", "tags": "11011001011100100110111101100100010001010000011110010010001101101000101011122212211221222112121122221112122112222112111122112212112121122122111211111111111111111111111", "positions_angstrom": [[2.356, 0.1, 10.542], [3.504, 6.798, 9.464], [6.627, 9.704, 5.17], [9.568, 2.626, 11.944], [9.899, 5.956, 10.728], [6.718, 4.893, 7.364], [4.509, 2.993, 8.078], [5.875, 2.951, 8.944], [7.6, 8.615, 7.462], [9.109, 3.958, 12.778], [5.727, 0.915, 11.858], [6.318, 9.228, 9.792], [5.556, 5.339, 5.027], [1.045, 4.351, 5.688], [3.754, 10.015, 9.757], [8.348, 3.036, 8.028], [1.243, 9.675, 5.301], [7.683, 4.573, 9.938], [0.38, 6.476, 11.933], [0.204, 8.68, 6.078], [2.21, 0.836, 15.789], [6.866, 1.566, 12.788], [2.896, 0.03, 12.042], [1.095, 9.649, 10.14], [4.457, 6.346, 7.147], [8.159, 1.781, 11.801], [8.227, 1.144, 17.734], [7.862, 9.688, 6.247], [9.864, 2.401, 5.991], [1.015, 5.271, 12.82], [4.021, 10.445, 8.187], [7.293, 3.114, 5.579], [2.915, 6.08, 5.054], [0.576, 2.184, 9.325], [3.371, 5.82, 8.21], [4.822, 3.277, 6.498], [7.117, 3.914, 8.608], [4.161, 7.721, 11.807], [1.555, 5.878, 5.944], [8.286, 5.932, 10.53], [3.652, 4.265, 8.627], [3.831, 10.454, 5.067], [1.917, 5.953, 7.525], [3.85, 1.557, 8.277], [6.113, 4.17, 6.026], [2.602, 4.804, 13.006], [7.788, 7.07, 9.53], [1.64, 7.252, 11.284], [5.288, 9.234, 13.547], [1.891, 1.73, 5.92], [5.171, 9.845, 7.205], [1.912, 1.6, 10.092], [8.015, 0.734, 6.736], [0.844, 2.901, 6.424], [3.153, 6.712, 11.022], [9.223, 9.119, 5.569], [2.683, 10.059, 7.352], [0.941, 3.118, 8.038], [10.438, 9.801, 8.999], [7.628, 8.612, 9.099], [2.395, 0.167, 5.865], [3.257, 5.18, 11.529], [0.104, 1.664, 12.704], [8.362, 2.306, 6.557], [10.345, 0.883, 8.667], [4.749, 7.971, 5.148], [0.517, 7.113, 5.686], [4.431, 6.442, 5.533], [9.014, 9.346, 9.613], [0.293, 8.938, 7.685], [10.169, 2.933, 10.44], [5.069, 9.499, 5.606], [6.509, 6.493, 14.21], [0.556, 2.478, 19.308], [3.996, 7.714, 13.988], [3.523, 9.614, 21.684], [4.641, 7.865, 21.973], [6.006, 0.862, 23.445], [9.545, 5.371, 15.201], [3.522, 6.119, 21.684], [4.638, 0.864, 21.97], [-0.076, 10.083, 14.211], [10.205, 0.662, 19.899], [7.304, 9.608, 23.074], [3.523, 2.616, 21.682], [10.103, 7.855, 19.792], [8.774, 6.111, 21.685], [6.05, 2.608, 21.487], [8.448, 0.858, 23.496], [6.323, 2.817, 13.646], [8.918, 8.021, 18.066], [2.056, 9.612, 23.078], [3.614, 7.802, 18.282], [3.199, 4.366, 23.497], [2.37, 8.571, 14.404], [4.742, 4.295, 19.831], [8.448, 4.357, 23.494], [4.638, 4.367, 21.97], [8.453, 7.86, 23.502], [7.301, 2.608, 23.071], [5.918, 2.68, 19.388], [7.38, 1.128, 19.159], [4.709, 4.366, 15.97], [2.053, 2.614, 23.073], [5.842, 2.764, 15.575], [0.757, 4.365, 23.446], [8.775, 9.608, 21.684], [1.085, 9.697, 19.327], [2.165, 7.971, 19.695], [9.892, 7.86, 21.976], [9.888, 4.36, 21.971], [0.804, 9.603, 21.493], [7.303, 6.109, 23.074], [0.005, 9.225, 17.671], [6.211, 9.786, 19.39], [3.205, 7.867, 23.504], [5.915, 6.03, 16.106], [1.601, 3.743, 18.239], [7.21, 4.14, 18.72], [4.915, 0.84, 19.889], [6.052, 9.606, 21.489], [6.011, 7.86, 23.447], [5.318, 9.537, 11.529], [4.905, 6.195, 17.914], [6.007, 4.363, 23.445], [2.053, 6.115, 23.076], [7.378, 2.045, 16.672], [0.8, 2.608, 21.489], [10.189, 4.366, 19.848], [3.594, 0.701, 17.294], [6.051, 6.11, 21.488], [2.051, 1.019, 18.817], [0.801, 6.108, 21.491], [9.935, 6.221, 17.856], [2.693, 3.266, 13.405], [3.199, 0.866, 23.495], [8.772, 2.607, 21.681], [4.862, 7.801, 15.839], [0.762, 7.859, 23.452], [0.757, 0.864, 23.446], [2.332, 6.271, 17.926], [0.81, 6.148, 19.29], [4.928, 8.03, 19.817], [9.889, 0.859, 21.971], [3.554, 4.415, 17.865], [7.496, 8.206, 19.42], [5.126, 9.74, 17.686], [6.466, 6.178, 19.366], [8.948, 9.506, 13.17], [2.013, 1.321, 13.588], [8.03, 10.052, 17.323], [7.269, 4.47, 15.632], [9.551, 2.163, 17.837], [7.44, 0.502, 13.947], [3.369, 5.818, 14.009], [8.307, 5.612, 13.844], [1.189, 9.44, 15.865], [7.581, 6.057, 11.997], [8.206, 8.596, 14.771], [6.269, 9.685, 15.474], [4.914, 0.968, 15.616], [8.813, 4.375, 17.244], [4.664, 2.433, 17.777], [7.504, 9.048, 12.089], [2.589, 9.371, 17.565], [7.471, 6.666, 17.256], [9.896, 7.38, 12.883]]}, "notes_on_the_results": {"known_limit": "Where our DFT code holds a lanthanide's 4f shell in the core, it uses pslibrary's PAW files with an added f projector. That projector was set by agreement with VASP, so a repeat in VASP isn't wholly independent. "}, "run_times": ["melt and quench of 2 cells with the learned potential PET-MAD, 64 runs (167 atoms): 2,405 to 5,706 s each on 4 vCPUs (AMD EPYC, Intel Xeon).", "r²SCAN relaxation in our DFT code, 128 runs (167 atoms): 357 to 2,439 s each on 16 vCPUs (AMD EPYC, Intel Xeon).", "HSE06 single point in our DFT code, 4 runs (167 atoms): 671 to 1,507 s each on 16 vCPUs (AMD EPYC, Intel Xeon)."]}